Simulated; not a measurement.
{"step": "Zn(dmap)* → Zn* + dmap*", "abbreviations": {"dmap": "1-dimethylamino-2-propoxide, C5H12NO"}, "face": "Cu(111)", "about": "Part of a network of reactions for the thermal atomic layer deposition of Cu on itself. The slab was cut from the crystal at rev-vdW-DF2's lattice (a = 3.608 Å), and is 6.2 Å thick, with its lowest 50% of atoms held. In rev-vdW-DF2's tests of this slab with Cl, CO and an adatom, a finer k-mesh than the energies' moved an energy of adsorption by up to 0.02 eV (1.4%), a wider cell (where the site was the same) by 0.03 eV (2.2%), and more held layers by 0.04 eV (3.0%), where the percentages are of those energies' mean size.", "method": "Plane-wave PAW DFT in our DFT code. rev-vdW-DF2 made the structures and vibrations, from starts that learned potentials proposed, and r²SCAN+rVV10, optB88-vdW and RPBE are single points on those structures. optB88-vdW is close kin to rev-vdW-DF2, so their agreement shows little, and RPBE has no dispersion, so it binds large fragments too weakly. A star marks what is adsorbed. Each fragment is alone in its cell on a clean face, where a film that grows is crowded and rough. Energies are electronic, with no zero-point energy unless they say so. The slab is Cu64, with its lowest 32 atoms held, in a cell of 0.90 nm² by 25 Å, with a dipole correction. Its k-mesh is 2×2 shifted for structures and 4×4 shifted for energies, which are extrapolated from a Gaussian smearing of 0.2 eV. Each energy had a search for lower electronic states. rev-vdW-DF2's also tested for a magnet, and the other methods have spin only where it found one. Wavenumbers are with the slab held still, so by the reduced mass the stretch of a bond to one of its atoms is too low, by up to about half where that atom is much the lighter. Reactants and products are each at their lowest found, and apart, from runs that aren't among those timed here. Atoms count as bonded within 1.22 times the sum of their covalent radii plus 0.1 Å, and hollows of different stacking aren't told apart.", "search": "The learned potential PET-MAD began 32 scans, and refined the lowest, which it also tried at 24 other places. Another learned potential climbed from 32 copies of the lowest tops. DFT tried 3 of the lowest paths, and a lower one may exist. Moves between sites and conformers are taken to be faster than the step. One calculator jumped between all these structures, which is the likely cause of any warning on its trajectory's energy.", "known_errors": ["Against 15 barriers of small molecules on Ru, Rh, Ir and NiAl, derived from measurements (three are those of functionals that match molecular beams, one of them RPBE), the mean absolute error was 0.41 eV (46% of the mean size) in rev-vdW-DF2, 0.50 (55%) in r²SCAN+rVV10, 0.35 (39%) in optB88-vdW and 0.16 (18%) in RPBE. On average rev-vdW-DF2 put the 7 from the gas 0.56 eV (77%) too low, the 5 splittings on the surface 0.29 eV (31%) too low and the 3 recombinations 0.28 eV (22%) too high. In rev-vdW-DF2, 29 differences between them of over 0.2 eV (0.87 on average) were 58% off, and 86% had the right sign. So rev-vdW-DF2 missed our pass mark (0.2 eV and 25%, with differences under 50% off and 85% right in sign). RPBE met it. Trends between faces are barely tested. No measured case had a halogen, a precursor or a large ligand, or was on Mo or a silicide.", "In all 26 whole reactions that were checked against tabulated enthalpies (of metal halides, carbonyls and RuO₄), all four methods put the way from the gaseous precursor to the film too far uphill, by a mean 1.6 to 1.9 eV a molecule (47% to 57% of the mean size). Their spread doesn't show this error, and how it's shared among the steps is unknown.", "A random 162 steps were searched again on PET-MAD alone, about three times as hard and from another seed. In rev-vdW-DF2 its top was over 0.1 eV lower (about 14% of a typical barrier) in 24, and that much higher in 11. Only 10 of the lower ones were converged saddles that lead to the products, and those were at most 0.5 eV lower.", "As a test of the program alone, VASP made r²SCAN+rVV10 single points on the same structures for 1099 steps of smaller fragments without spin. Its barriers differed from our DFT code's by a mean 0.004 eV (0.6% of their mean size), and by at most 0.03."], "outcome": "The top is a saddle that was converged on DFT's forces, with a negative curvature along its mode. DFT relaxations from its two sides gave the structures before and after it. Those could stop at 0.05 eV/Å, so either may be a shelf and no true minimum.", "top_above_the_reactants_eV": {"rev-vdW-DF2": 0.73, "r²SCAN+rVV10": 0.77, "optB88-vdW": 0.72, "RPBE": 0.97, "range": "0.25 eV, 31% of their mean size (0.05 eV without RPBE)"}, "reaction_energy_eV": {"rev-vdW-DF2": 0.31, "r²SCAN+rVV10": 0.27, "optB88-vdW": 0.31, "RPBE": 0.89, "range": "0.62 eV, 139% of their mean size (0.04 eV without RPBE)", "signs": "agree"}, "rates": {"about": "By transition-state theory, at kT/h over the highest in free energy of the top and the two sides, with no tunnelling, diffusion or count of equivalent paths. Where two fragments meet, a constant is per site, and is to be multiplied by both coverages. The adsorbate's atoms vibrate harmonically on a rigid slab, with imaginary modes and those under 50 cm⁻¹ raised to that, which understates the entropy of what is loosely bound.", "°C": [200, 300, 400], "forward": {"rev-vdW-DF2_zero_point_change_to_the_top_eV": -0.04, "rev-vdW-DF2_prefactor_over_the_top_at_300_°C_per_s": "4.0e+12", "log10_rate_constant_per_s": {"rev-vdW-DF2": [5.2, 6.5, 7.4], "r²SCAN+rVV10": [4.7, 6.1, 7.1], "optB88-vdW": [5.3, 6.6, 7.5], "RPBE": [2.6, 4.4, 5.6], "range": [2.7, 2.2, 1.9], "range_without_RPBE": [0.6, 0.5, 0.4]}}, "backward": {"rev-vdW-DF2_zero_point_change_to_the_top_eV": -0.03, "rev-vdW-DF2_prefactor_over_the_top_at_300_°C_per_s": "7.7e+12", "log10_rate_constant_per_s": {"rev-vdW-DF2": [8.8, 9.5, 10.0], "r²SCAN+rVV10": [7.8, 8.7, 9.4], "optB88-vdW": [8.9, 9.6, 10.1], "RPBE": [12.3, 12.4, 12.5], "range": [4.5, 3.7, 3.1], "range_without_RPBE": [1.1, 0.9, 0.7]}}}, "in_rev-vdW-DF2": {"apart": {"Zn(dmap)*": "Zn to 3 Cu; O to 1 Cu", "Zn*": "Zn to 3 Cu", "dmap*": "O to 3 Cu; N to 1 Cu"}, "along_the_path": {"before": {"eV_against_the_top_on_the_structures_mesh": -0.67, "parting_Zn1–N12_Å": 2.13, "bonded": "Zn to 3 Cu; O to 1 Cu"}, "top": {"eV_against_the_top_on_the_structures_mesh": 0.0, "parting_Zn1–N12_Å": 3.0, "bonded": "Zn to 3 Cu; O to 3 Cu"}, "after": {"eV_against_the_top_on_the_structures_mesh": -0.09, "parting_Zn1–N12_Å": 4.12, "bonded": "Zn to 3 Cu; O to 3 Cu"}}, "at_the_top": {"bonds_to_the_slab_Å": {"Zn1–Cu(s)": [2.38, 2.41, 2.68], "O8–Cu(s)": [2.02, 2.04, 2.07]}, "own_bonds_Å": {"C2–C6": 1.52, "C6–O8": 1.44, "C6–C9": 1.53, "C9–N12": 1.47, "N12–C13": 1.46, "N12–C17": 1.46}, "bader_charge_e": -0.37, "bader_charges_e": {"Zn1": 0.23, "C2": 0.01, "C6": 0.5, "O8": -1.07, "C9": 0.32, "N12": -0.95, "C13": 0.32, "C17": 0.32}, "work_function_eV": {"clean": 5.02, "with_it": 3.71}, "d_band_centre_of_the_bonded_atoms_when_clean_eV": -2.44, "largest_move_of_a_slab_atom_Å": 0.11, "wavenumbers_cm-1": "45i 39 45 54 78 89 113 153 158 174 203 243 264 277 293 338 398 405 454 518 526 820 840 894 916 1010 1024 1042 1066 1079 1100 1138 1177 1233 1263 1283 1305 1346 1360 1388 1400 1420 1423 1428 1431 1436 1439 1450 2796 2823 2835 2898 2917 2928 2949 2954 2987 2995 3003 3016", "structure_Å": "Zn1 0.00 0.00 1.92; C2 6.16 -0.02 3.23; H3 6.58 -0.98 2.88; H4 6.26 0.02 4.33; H5 6.76 0.79 2.79; C6 4.71 0.11 2.81; H7 4.31 1.07 3.19; O8 4.63 0.15 1.38; C9 3.89 -1.06 3.36; H10 4.10 -1.93 2.72; H11 4.27 -1.31 4.38; N12 2.43 -0.88 3.44; C13 2.08 0.09 4.47; H14 2.45 -0.21 5.47; H15 2.49 1.08 4.22; H16 0.98 0.19 4.52; C17 1.81 -2.17 3.73; H18 0.71 -2.05 3.78; H19 2.03 -2.88 2.92; H20 2.16 -2.59 4.69; Cu(s) -0.47 -1.33 -0.03; Cu(s) -1.68 0.92 0.05; Cu(s) 0.84 0.99 -0.08; Cu(s) 4.65 -1.37 0.04; Cu(s) 3.31 0.98 0.05; Cu(s) 5.99 0.97 0.05"}}, "run_times": ["a search for a fragment's poses with the learned potential PET-MAD (84 atoms): 747 s on 16 vCPUs (AMD EPYC).", "a search for a step's saddles with the learned potential PET-MAD (84 atoms): 1,717 s on 16 vCPUs (AMD EPYC).", "rev-vdW-DF2 search for a saddle and its ends in our DFT code, with the learned potential PET-MAD choosing the steps (84 atoms): 1,546 s on 16 vCPUs (Intel Xeon).", "rev-vdW-DF2 relaxation of a slab in our DFT code (64 atoms): 33 s on 16 vCPUs (AMD EPYC).", "rev-vdW-DF2 single point on a slab in our DFT code, with a search for lower electronic states, 3 runs (64 to 84 atoms): 22 to 750 s each on 16 vCPUs (AMD EPYC).", "r²SCAN+rVV10 single point on a slab in our DFT code, with a search for lower electronic states, 2 runs (64 to 84 atoms): 210 to 448 s each on 16 vCPUs (AMD EPYC, Intel Xeon).", "optB88-vdW single point on a slab in our DFT code, with a search for lower electronic states, 2 runs (64 to 84 atoms): 73 to 250 s each on 16 vCPUs (Intel Xeon).", "RPBE single point on a slab in our DFT code, with a search for lower electronic states, 2 runs (64 to 84 atoms): 50 to 78 s each on 16 vCPUs (AMD EPYC).", "searches for saddles and their ends with a learned potential, and not DFT (84 atoms): 20 s on one shared H100.", "rev-vdW-DF2 force constants of an adsorbate by finite differences in our DFT code, 4 runs (84 atoms): 419 to 2,151 s each on 16 vCPUs (AMD EPYC, Intel Xeon)."]}